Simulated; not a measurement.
{"formula": "C20H14ClNO2", "space_group": "P-1", "property": "band gap", "method": {"name": "HSE06, without phonons or spin–orbit coupling, but for the values that name the coupling", "program": "dft", "known_error": ""}, "notes": ["Coordinates of k are in the reciprocal axes of the conventional cell."], "structure": {"cell": {"a": 7.216, "b": 10.661, "c": 10.425, "alpha": 74.58, "beta": 92.82, "gamma": 83.12}, "sites": [["C", "2i", 0.0252, 0.1196, 0.3376], ["C", "2i", 0.1133, -0.0077, 0.3524], ["C", "2i", 0.132, 0.221, 0.3283], ["C", "2i", 0.1618, 0.331, 0.9764], ["C", "2i", 0.1848, 0.4146, 0.8539], ["C", "2i", 0.1815, 0.1955, 0.9922], ["C", "2i", 0.223, 0.6341, 0.35], ["C", "2i", 0.2222, 0.3656, 0.7439], ["C", "2i", 0.236, 0.7099, 0.2212], ["C", "2i", 0.2201, 0.144, 0.8862], ["C", "2i", 0.2415, 0.4548, 0.6169], ["C", "2i", 0.2374, 0.2282, 0.7609], ["C", "2i", 0.2826, 0.4984, 0.3869], ["C", "2i", 0.3077, 0.9665, 0.3571], ["C", "2i", 0.3079, 0.6504, 0.1273], ["C", "2i", 0.3276, 0.1954, 0.3343], ["C", "2i", 0.3587, 0.4414, 0.291], ["C", "2i", 0.3714, 0.5169, 0.1617], ["C", "2i", 0.4147, 0.0675, 0.3479], ["C", "2i", 0.4461, 0.2998, 0.3274], ["H", "2i", 0.0277, 0.9139, 0.3611], ["H", "2i", 0.0644, 0.3202, 0.3174], ["H", "2i", 0.1258, 0.8604, 0.6649], ["H", "2i", 0.1294, 0.3697, 0.06], ["H", "2i", 0.162, 0.6808, 0.4216], ["H", "2i", 0.1749, 0.5199, 0.8403], ["H", "2i", 0.1656, 0.1298, 0.0889], ["H", "2i", 0.1868, 0.8142, 0.1921], ["H", "2i", 0.236, 0.5585, 0.6139], ["H", "2i", 0.235, 0.039, 0.8977], ["H", "2i", 0.2732, 0.2547, 0.5779], ["H", "2i", 0.3769, 0.8678, 0.3688], ["H", "2i", 0.4304, 0.4709, 0.0893], ["H", "2i", 0.4342, 0.9518, 0.6483], ["O", "2i", 0.2651, 0.1777, 0.6576], ["O", "2i", 0.3828, 0.7241, 0.6546], ["N", "2i", 0.2693, 0.4131, 0.5125], ["Cl", "2i", 0.317, 0.7432, 0.9643]], "relaxed_in": "r²SCAN+rVV10", "starting_structure": "a measured one from the Crystallography Open Database"}, "values": {"band_gap_eV": 2.99, "gap_type": "direct", "valence_top_at": "zone-boundary point k = (0.5, 0.5, 0)", "conduction_bottom_at": "zone-boundary point k = (0.5, 0.5, 0)", "least_direct_gap_eV": 2.99, "band_gap_with_spin_orbit_eV": 2.99}, "ground_state": {"method": "r²SCAN+rVV10", "program": "dft", "energy_above_hull_meV_per_atom": 250, "band_gap_eV": 2.34, "magnetic_order": "none"}, "notes_on_the_results": {"notes": ["Spin–orbit coupling doesn't change the gap in r²SCAN on this structure, and so is taken not to change HSE06's.", "The remaining notes are on the crystal's structure and ground state.", "Its volume ends 7% smaller than in the measured structure from which it began. The calculation leaves out thermal and zero-point expansion."]}, "run_times": {"this_property": ["HSE06 single point with band energies (76 atoms, 12 k-points, bands at 6 k-points): 60 s on 32 vCPUs (Intel Xeon).", "r²SCAN single point, 2 runs (76 atoms): 9 s (18 k-points) and 45 s (54 k-points) on 16 vCPUs.", "r²SCAN single point with band energies, 2 runs (76 atoms, 18 k-points): 22 s (bands at 7 k-points) and 26 s (bands at 69 k-points) on 16 vCPUs.", "r²SCAN+SOC single point with band energies (76 atoms, 18 k-points, with a search for the band edges over many further k-points): 34 s on 16 vCPUs (AMD EPYC).", "Together these used 68 vCPU-minutes.", "Of these, the runs added for a study of the band edges with spin–orbit coupling (methods run: r²SCAN, r²SCAN+SOC) used 36 vCPU-minutes.", "A calculation may also rest on runs that weren't added for it."]}}